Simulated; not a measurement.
{"formula": "RbAu(SO4)2", "space_group": "C2/m", "property": "band gap", "method": {"name": "HSE06, without phonons or spin–orbit coupling, but for the values that name the coupling", "program": "dft", "known_error": "In our one test on a compound with trivalent Cu, Ag or Au, the mixed-valent AgO, HSE06's gap was a few tenths of an eV narrower than the measured one, though it often overstates other metals' gaps between d levels."}, "notes": ["If this gap lies between the filled and the empty d levels of Au, excitations within that shell can absorb light far below it.", "HSE06's band edges were sought on its k-mesh, at points where the ground state's bands lie at or near their edges, and where its own levels pointed to a narrower gap. So a place that symmetry doesn't fix is usually taken from those bands, and is only rough.", "The change that spin–orbit coupling makes to the gap is from HSE06 made self-consistent with it.", "Coordinates of k are in the reciprocal axes of the conventional cell."], "values": {"band_gap_eV": 2.96, "gap_type": "direct", "valence_top_at": "near k = (0.04, 0.49, 0.48)", "conduction_bottom_at": "near k = (0.04, 0.49, 0.48)", "least_direct_gap_eV": 2.96, "band_gap_with_spin_orbit_eV": 3.05, "least_direct_gap_with_spin_orbit_eV": 3.05}, "structure": {"cell": {"a": 10.602, "b": 5.069, "c": 7.338, "beta": 117.9}, "sites": [["Rb", "2a", 0, 0, 0], ["Au", "2d", 0, 0.5, 0.5], ["S", "4i", 0.1971, 0, 0.6603], ["O", "4i", 0.1643, 0, 0.4471], ["O", "4i", 0.3451, 0, 0.8136], ["O", "8j", 0.1284, 0.2391, 0.7108]], "relaxed_in": "r²SCAN", "starting_structure": "a calculated one from the Alexandria database"}, "ground_state": {"method": "r²SCAN", "program": "dft", "energy_above_hull_meV_per_atom": 0, "band_gap_eV": 1.71, "band_gap_with_spin_orbit_eV": 1.76, "magnetic_order": "none"}, "notes_on_the_results": {"notes": ["The valence bands are as high at the zone-boundary point k = (0.5, 0.5, 0), to within 0.01 eV.", "The conduction bands are as low at a point near k = (0.09, 0.49, −0.15), to within 0.01 eV.", "In hindsight, the test on AgO probably shows no error of HSE06's."]}, "run_times": {"this_property": ["HSE06 single point with band energies, 2 runs (12 atoms): 10 s (60 k-points, bands at 8 k-points) and 13 s (30 k-points, bands at 3 k-points) on 16 vCPUs.", "HSE06+SOC single point with band energies (12 atoms, 30 k-points, bands at 3 k-points): 75 s on 16 vCPUs (AMD EPYC).", "Together these used 26 vCPU-minutes."]}}